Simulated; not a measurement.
{"material": "amorphous Hf₆₇Si₂₆Zr₇ oxide", "family": "amorphous high-κ oxides", "design": {"base": "Hf", "second": "Zr", "second_percent": 7, "third": "Si", "third_percent": 26, "fourth": null, "fourth_percent": 0, "nitrogen": 0}, "nominal_atomic_percent": {"Hf": 22.33, "O": 66.67, "Si": 8.67, "Zr": 2.33}, "method": "One cell of this glass, which learned potentials quenched from the melt and DFT then relaxed. One cell's values scatter about the glass's. Springs kept the hot anions from pairing. So fast a quench leaves more disorder than a real glass has, and the composition may really crystallise or unmix. VASP then calculated the cells in r²SCAN+rVV10 at one k-point, without spin. A learned potential proposes how the ions follow a strain or a field, and directions in which it slides are pinned. That can leave one cell's modulus a fifth too high. The moduli are Voigt's averages, an upper bound. Neighbours are counted within 1.32 times the cation's usual distance to its three nearest anions, and their means are over the cations. The mean bond length averages each kind of bond's median. The formation energy is from the elements' crystals and molecules, with no correction. The electrons' responses are plain r²SCAN's. The spectrum is of independent electrons on a finer mesh, with the empty bands raised by HSE06's shift. Tauc's line is fitted where α is 30,000 to 200,000 per cm, and no gap is given where it ends well below the cells' lowest transitions. The index is at 633 nm, from ε∞ in a finite field, with that spectrum's dispersion.", "check_against_measurements": {"summary": "Against measurements on dense films and bulk glasses of oxides and oxynitrides, this method's mean error, and its root-mean-square error in a change, were: density 1% low and 5% (45 cases); Young's modulus 18% low and 21% (29 cases); index 1% high and 3% (34 cases); dielectric constant κ 3% low and 37% (76 cases); Tauc gap 13% low and 23% (31 cases, and 1 with no value). Over amorphous materials of all sorts, they were 1% high and 2% for 50 bond lengths, and 1% high and 13% for 53 coordination numbers. No formation energy or thermal conductivity was compared.", "properties": {"density": {"bar": "met", "least_change_taken_as_resolved": "12%"}, "Young's modulus": {"bar": "missed, with an error in a change of 21% (23% among films), against a bar of 11% and 64% for predicting no change", "least_change_taken_as_resolved": "26%"}, "refractive index": {"bar": "missed, with an error in a change of 4.1% among films, against a bar of 3.5% and 19% for predicting no change", "least_change_taken_as_resolved": "7%"}, "dielectric constant κ": {"bar": "missed, with an error in a change of 37% (45% among films), against a bar of 15% and 90% for predicting no change", "least_change_taken_as_resolved": "57%"}, "Tauc gap": {"bar": "missed, with an error in a change of 23%, against a bar of 9% and 39% for predicting no change", "least_change_taken_as_resolved": "26%"}, "mean bond length": {"bar": "missed, with an error in a change of 2.7% among films, against a bar of 2% and 22% for predicting no change", "least_change_taken_as_resolved": "4%"}, "mean coordination number": {"bar": "missed, with an error in a change of 13% (15% among films), against a bar of 10% and 69% for predicting no change", "least_change_taken_as_resolved": "17%"}}}, "atoms_in_the_cell": {"Hf": 23, "O": 68, "Si": 9, "Zr": 2}, "density_g_per_cm3": 7.236, "youngs_modulus_gpa": 118.4, "mean_coordination": 5.794, "mean_bond_length_angstrom": 2.023, "formation_energy_ev_per_atom": -3.479, "bulk_modulus_gpa": 102.597, "shear_modulus_gpa": 45.272, "failures": [], "structure_from_the_learned_potential": {"cubic_cell_side_angstrom": 10.888, "positions_angstrom": {"Hf": [[6.743, 2.186, 10.629], [4.596, 4.37, 8.969], [1.506, 6.323, 8.807], [3.763, 6.496, 0.706], [2.17, 9.085, 10.311], [3.277, 4.106, 3.695], [3.918, 5.94, 6.005], [7.298, 6.426, 6.176], [7.609, 9.099, 4.238], [1.831, 3.723, 7.171], [4.974, 9.621, 1.105], [6.273, 1.078, 6.767], [0.404, 9.397, 4.904], [2.869, 1.321, 9.621], [7.429, 10.236, 9.367], [10.273, 2.307, 10.714], [7.367, 7.694, 0.642], [4.73, 9.506, 5.806], [8.164, 0.035, 1.436], [0.15, 5.824, 5.134], [0.048, 0.274, 7.63], [9.278, 3.441, 7.263], [9.094, 1.448, 4.606]], "O": [[7.531, 2.864, 4.182], [0.673, 7.533, 4.439], [8.478, 0.004, 3.461], [0.857, 4.468, 8.755], [5.84, 3.524, 1.171], [1.347, 2.021, 10.512], [5.74, 2.902, 6.351], [5.599, 9.76, 7.592], [7.446, 4.761, 2.528], [3.397, 2.52, 1.962], [5.772, 5.308, 5.148], [0.004, 9.906, 3.043], [8.5, 3.529, 10.67], [8.435, 9.344, 0.056], [7.949, 6.85, 4.191], [1.729, 1.569, 6.674], [1.244, 4.35, 3.543], [5.483, 7.517, 1.384], [6.139, 8.127, 5.242], [3.257, 3.927, 5.708], [5.62, 6.028, 7.493], [9.234, 8.99, 5.36], [3.097, 8.071, 8.839], [0.42, 9.274, 6.959], [1.631, 10.731, 8.887], [3.266, 8.512, 1.061], [6.338, 0.18, 0.334], [6.525, 10.628, 5.218], [10.222, 2.066, 8.53], [7.463, 1.987, 1.832], [6.961, 9.337, 2.219], [3.938, 4.881, 1.922], [6.066, 8.786, 10.063], [3.652, 10.536, 10.569], [10.742, 3.691, 1.23], [4.842, 6.297, 9.926], [7.574, 6.144, 10.369], [1.551, 5.868, 6.503], [3.435, 4.421, 10.62], [8.484, 1.005, 10.407], [9.835, 5.11, 3.42], [1.948, 6.81, 10.698], [10.82, 3.78, 6.124], [9.137, 10.18, 8.216], [6.53, 1.117, 8.744], [8.26, 1.774, 6.497], [4.575, 2.31, 10.525], [10.187, 0.798, 1.277], [6.552, 3.887, 9.294], [9.508, 6.457, 6.284], [3.355, 2.804, 8.312], [3.319, 6.01, 4.152], [8.87, 4.908, 8.489], [1.848, 0.477, 1.999], [0.575, 9.6, 0.454], [5.393, 3.366, 3.695], [7.797, 4.41, 6.068], [2.46, 10.19, 5.194], [2.865, 1.677, 4.18], [7.585, 7.813, 7.71], [4.369, 10.879, 2.609], [10.801, 7.445, 8.835], [4.237, 0.669, 6.261], [8.771, 6.98, 1.828], [3.23, 5.332, 7.934], [10.538, 0.484, 5.624], [10.286, 2.497, 3.521], [3.911, 7.887, 6.527]], "Si": [[10.775, 3.835, 2.803], [4.194, 3.5, 0.88], [6.436, 3.777, 5.174], [2.748, 0.864, 5.624], [6.74, 3.274, 2.646], [8.459, 5.921, 2.969], [3.162, 1.048, 2.671], [0.461, 10.593, 1.691], [7.916, 4.741, 9.748]], "Zr": [[9.59, 8.191, 7.474], [5.084, 7.792, 8.468]]}}, "structure_relaxed_by_dft": {"cubic_cell_side_angstrom": 10.89, "positions_angstrom": {"Hf": [[6.734, 2.185, 10.635], [4.613, 4.395, 8.946], [1.513, 6.317, 8.808], [3.768, 6.499, 0.71], [2.163, 9.083, 10.3], [3.276, 4.087, 3.698], [3.902, 5.954, 5.997], [7.299, 6.427, 6.182], [7.617, 9.098, 4.23], [1.838, 3.718, 7.175], [4.976, 9.621, 1.087], [6.286, 1.084, 6.774], [0.408, 9.401, 4.901], [2.877, 1.312, 9.618], [7.428, 10.247, 9.373], [10.277, 2.31, 10.708], [7.371, 7.701, 0.648], [4.76, 9.514, 5.821], [8.167, 0.038, 1.434], [0.152, 5.817, 5.134], [0.036, 0.27, 7.633], [9.28, 3.444, 7.258], [9.088, 1.438, 4.61]], "O": [[7.519, 2.849, 4.188], [0.664, 7.532, 4.44], [8.472, 10.885, 3.459], [0.851, 4.46, 8.753], [5.832, 3.525, 1.178], [1.352, 2.008, 10.516], [5.74, 2.911, 6.378], [5.638, 9.781, 7.61], [7.446, 4.761, 2.533], [3.39, 2.521, 1.971], [5.774, 5.317, 5.156], [10.863, 9.904, 3.039], [8.506, 3.53, 10.668], [8.437, 9.351, 0.051], [7.95, 6.856, 4.188], [1.733, 1.571, 6.677], [1.237, 4.327, 3.564], [5.483, 7.507, 1.379], [6.167, 8.128, 5.279], [3.261, 3.94, 5.714], [5.614, 6.012, 7.503], [9.23, 8.998, 5.368], [3.114, 8.069, 8.838], [0.415, 9.279, 6.952], [1.627, 10.73, 8.881], [3.269, 8.517, 1.05], [6.346, 0.18, 0.329], [6.532, 10.627, 5.22], [10.224, 2.065, 8.524], [7.459, 1.988, 1.828], [6.959, 9.326, 2.21], [3.917, 4.876, 1.924], [6.062, 8.797, 10.082], [3.651, 10.534, 10.563], [10.75, 3.694, 1.226], [4.845, 6.302, 9.921], [7.569, 6.142, 10.382], [1.554, 5.876, 6.505], [3.459, 4.433, 10.607], [8.484, 1.012, 10.407], [9.835, 5.109, 3.424], [1.957, 6.822, 10.69], [10.824, 3.782, 6.12], [9.133, 10.184, 8.215], [6.537, 1.138, 8.751], [8.26, 1.773, 6.5], [4.567, 2.29, 10.548], [10.188, 0.801, 1.265], [6.556, 3.895, 9.302], [9.51, 6.456, 6.28], [3.359, 2.811, 8.325], [3.32, 6.008, 4.143], [8.864, 4.92, 8.477], [1.839, 0.474, 2.024], [0.58, 9.602, 0.458], [5.386, 3.373, 3.707], [7.805, 4.407, 6.059], [2.442, 10.2, 5.185], [2.879, 1.683, 4.189], [7.58, 7.797, 7.726], [4.373, 10.882, 2.597], [10.828, 7.472, 8.828], [4.243, 0.664, 6.273], [8.785, 6.979, 1.823], [3.222, 5.336, 7.931], [10.534, 0.487, 5.628], [10.262, 2.488, 3.505], [3.934, 7.9, 6.534]], "Si": [[10.771, 3.831, 2.804], [4.185, 3.498, 0.877], [6.429, 3.779, 5.182], [2.754, 0.862, 5.63], [6.736, 3.272, 2.648], [8.462, 5.922, 2.968], [3.164, 1.046, 2.676], [0.455, 10.597, 1.694], [7.923, 4.745, 9.75]], "Zr": [[9.591, 8.192, 7.468], [5.099, 7.791, 8.477]]}}, "run_times": ["melt and quench on the learned potential PET-MAD-S 1.6, 6 runs (99 to 102 atoms): 4,105 to 4,655 s each on 4 vCPUs (Intel Xeon).", "r²SCAN+rVV10 relaxation in VASP, 6 runs (99 to 102 atoms): 333 to 1,323 s each on 16 vCPUs (AMD EPYC, Intel Xeon).", "r²SCAN response to a field in VASP, 4 runs (99 to 102 atoms): 865 to 2,069 s each on 16 vCPUs (AMD EPYC, Intel Xeon).", "r²SCAN+rVV10 force constants in VASP, 4 runs (99 to 102 atoms): 482 to 762 s each on 16 vCPUs (AMD EPYC, Intel Xeon).", "r²SCAN+rVV10 elastic constants in VASP, 6 runs (99 to 102 atoms): 737 to 1,438 s each on 16 vCPUs (AMD EPYC, Intel Xeon).", "HSE06 levels in VASP, 4 runs (99 to 102 atoms): 147 to 287 s each on 16 vCPUs (AMD EPYC, Intel Xeon).", "r²SCAN optical spectrum in VASP, 4 runs (99 to 102 atoms): 454 to 1,005 s each on 16 vCPUs (AMD EPYC, Intel Xeon).", "r²SCAN response to a field in VASP (again, by damped steps, as the Born charges had missed their sum rule) (99 atoms): 2,110 s on 16 vCPUs (Intel Xeon)."]}